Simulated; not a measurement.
{"formula": "Ti3CrPt12", "space_group": "P4/mmm", "property": "magnetic moments under pressure", "method": {"name": "r²SCAN, from cells of slightly less and more volume with the shape and atoms relaxed, at 0 K", "program": "dft", "known_error": "In our tests of r²SCAN on three strongly magnetic metals, the net moment's fall with pressure was within 12% of the measured one in two of them, but three times too small in YFe₂, and in 29 crystals whose d ln m/d ln V was 1 or more, another meta-GGA found no magnetic order in half, and typically differed by a factor of two in the rest."}, "notes": ["The values leave out spin–orbit coupling.", "The remaining notes are on the crystal's structure and ground state.", "r²SCAN can give a metal moments that are too large, or that the real one lacks, and can choose the wrong order."], "caution": "The crystal's structure or ground state is in some doubt; see the notes after the results.", "structure": {"cell": {"a": 3.918, "c": 15.661}, "sites": [["Ti", "1a", 0, 0, 0], ["Ti", "2g", 0, 0, 0.2546], ["Cr", "1b", 0, 0, 0.5], ["Pt", "1c", 0.5, 0.5, 0], ["Pt", "1d", 0.5, 0.5, 0.5], ["Pt", "2h", 0.5, 0.5, 0.2484], ["Pt", "4i", 0, 0.5, 0.1241], ["Pt", "4i", 0, 0.5, 0.3721]], "relaxed_in": "r²SCAN", "starting_structure": "a calculated one from the Alexandria database"}, "values": {"log_moment_slope_with_log_volume": 0.45, "hydrostatic_bulk_modulus_GPa": 249}, "ground_state": {"method": "r²SCAN", "program": "dft", "energy_above_hull_meV_per_atom": 0, "magnetic_order": "ferromagnetic", "kind_of_order_is_decided_in_this_method": false}, "notes_on_the_results": {"notes": ["With 2% less and more volume (steps of 0.02 in ln V), and the shape and atoms relaxed, in the same magnetic order, the pressure changes by +5.24 and −4.72 GPa, which is a bulk modulus of 249 GPa. Each 1% of volume changes a by 0.34% and c by 0.32%.", "The integral of the spin density's size, which is 0.28 μB per atom, changes by −0.89% when squeezed and by +0.93% when stretched, so d ln m/d ln V is 0.45. The net moment changes by −0.002 and +0.003 μB per formula unit.", "The remaining notes are on the crystal's structure and ground state.", "The magnetic order is undecided, since the lowest states are too close to rank with confidence."]}, "run_times": {"this_property": ["r²SCAN relaxation in a fixed cell, 5 runs (16 atoms, 392 k-points, spin-polarised): from 37 s (1 step) to 2.2 min (4 steps) on 16 vCPUs (Intel Xeon), summing to 6.4 min."]}}